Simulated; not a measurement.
{"formula": "C16H14N3O4Re", "space_group": "P2_1", "property": "electric field gradients and quadrupole couplings", "method": {"name": "r²SCAN+rVV10", "program": "dft", "known_error": "In our tests on 74 crystals, 83 quadrupole couplings of various elements lay typically 10% from the measured ones, and within 25% four times in five, though small ones can be far off."}, "notes": ["The gradients are for atoms at rest. Vzz is the tensor's principal value of largest size. A coupling is the size of eQVzz/h, for the isotope's tabulated quadrupole moment Q (Stone, IAEA, INDC(NDS)-0833, 2021). A site's number counts its element's sites in the structure's order. The gradients are calculated with harder PAW data than usual, which can change the gradients at elements other than Re by about a tenth.", "Spin–orbit coupling is left out, which can move the gradients at and beside Re. In our tests it moved some heavy elements' by next to nothing, and Bi's in Bi₂Se₃ by over half.", "Our tests had no ²H, and no ¹⁴N in a molecule. Where water or a CH₃, NH₃ or NH₄ group turns, a measured coupling is an average, and can be far smaller."], "caution": "Some of these results are doubtful; see the notes after them.", "values": {"sites": {"N1": {"Vzz_1e21_V_per_m2": -5.58, "asymmetry": 0.01, "isotope": "14N", "quadrupole_coupling_size_MHz": 2.76, "highest_NQR_line_MHz": 2.07}, "N2": {"Vzz_1e21_V_per_m2": -5.46, "asymmetry": 0.02, "isotope": "14N", "quadrupole_coupling_size_MHz": 2.7, "highest_NQR_line_MHz": 2.03}, "N3": {"Vzz_1e21_V_per_m2": -10.5, "asymmetry": 0.54, "isotope": "14N", "quadrupole_coupling_size_MHz": 5.17, "highest_NQR_line_MHz": 4.58}, "H1": {"Vzz_1e21_V_per_m2": 2.71, "asymmetry": 0.03, "isotope": "2H", "quadrupole_coupling_size_MHz": 0.187, "highest_NQR_line_MHz": 0.142}, "H2": {"Vzz_1e21_V_per_m2": 2.72, "asymmetry": 0.03, "isotope": "2H", "quadrupole_coupling_size_MHz": 0.188, "highest_NQR_line_MHz": 0.142}, "H3": {"Vzz_1e21_V_per_m2": 2.78, "asymmetry": 0.06, "isotope": "2H", "quadrupole_coupling_size_MHz": 0.192, "highest_NQR_line_MHz": 0.147}, "H4": {"Vzz_1e21_V_per_m2": 2.7, "asymmetry": 0.03, "isotope": "2H", "quadrupole_coupling_size_MHz": 0.187, "highest_NQR_line_MHz": 0.141}, "H5": {"Vzz_1e21_V_per_m2": 2.81, "asymmetry": 0.07, "isotope": "2H", "quadrupole_coupling_size_MHz": 0.194, "highest_NQR_line_MHz": 0.149}, "H6": {"Vzz_1e21_V_per_m2": 2.69, "asymmetry": 0.03, "isotope": "2H", "quadrupole_coupling_size_MHz": 0.186, "highest_NQR_line_MHz": 0.141}, "H7": {"Vzz_1e21_V_per_m2": 2.73, "asymmetry": 0.09, "isotope": "2H", "quadrupole_coupling_size_MHz": 0.188, "highest_NQR_line_MHz": 0.145}, "H8": {"Vzz_1e21_V_per_m2": 2.74, "asymmetry": 0.02, "isotope": "2H", "quadrupole_coupling_size_MHz": 0.189, "highest_NQR_line_MHz": 0.143}, "H9": {"Vzz_1e21_V_per_m2": 2.71, "asymmetry": 0.02, "isotope": "2H", "quadrupole_coupling_size_MHz": 0.188, "highest_NQR_line_MHz": 0.142}, "H10": {"Vzz_1e21_V_per_m2": 2.7, "asymmetry": 0.05, "isotope": "2H", "quadrupole_coupling_size_MHz": 0.187, "highest_NQR_line_MHz": 0.142}, "H11": {"Vzz_1e21_V_per_m2": 2.66, "asymmetry": 0.06, "isotope": "2H", "quadrupole_coupling_size_MHz": 0.184, "highest_NQR_line_MHz": 0.141}, "H12": {"Vzz_1e21_V_per_m2": 2.71, "asymmetry": 0.03, "isotope": "2H", "quadrupole_coupling_size_MHz": 0.188, "highest_NQR_line_MHz": 0.142}, "H13": {"Vzz_1e21_V_per_m2": 2.74, "asymmetry": 0.03, "isotope": "2H", "quadrupole_coupling_size_MHz": 0.19, "highest_NQR_line_MHz": 0.144}, "H14": {"Vzz_1e21_V_per_m2": 2.79, "asymmetry": 0.05, "isotope": "2H", "quadrupole_coupling_size_MHz": 0.193, "highest_NQR_line_MHz": 0.147}, "Re": {"Vzz_1e21_V_per_m2": -9.13, "asymmetry": 0.58, "Vzz_axis": "towards a neighbouring C", "isotope": "187Re", "quadrupole_coupling_size_MHz": 428, "highest_NQR_line_MHz": 121}, "C1": {"Vzz_1e21_V_per_m2": 2.89, "asymmetry": 0.87}, "C2": {"Vzz_1e21_V_per_m2": 0.59, "asymmetry": 0.89}, "C3": {"Vzz_1e21_V_per_m2": 2.77, "asymmetry": 0.9}, "C4": {"Vzz_1e21_V_per_m2": -7.07, "asymmetry": 0.09}, "C5": {"Vzz_1e21_V_per_m2": -7.28, "asymmetry": 0.05}, "C6": {"Vzz_1e21_V_per_m2": 3.78, "asymmetry": 0.17}, "C7": {"Vzz_1e21_V_per_m2": -7.26, "asymmetry": 0.04}, "C8": {"Vzz_1e21_V_per_m2": 2.79, "asymmetry": 0.31}, "C9": {"Vzz_1e21_V_per_m2": 3.62, "asymmetry": 0.19}, "C10": {"Vzz_1e21_V_per_m2": 3.47, "asymmetry": 0.8}, "C11": {"Vzz_1e21_V_per_m2": 4.85, "asymmetry": 0.08}, "C12": {"Vzz_1e21_V_per_m2": 0.53, "asymmetry": 0.78}, "C13": {"Vzz_1e21_V_per_m2": 3.78, "asymmetry": 0.81}, "C14": {"Vzz_1e21_V_per_m2": 4.67, "asymmetry": 0.04}, "C15": {"Vzz_1e21_V_per_m2": 3.73, "asymmetry": 0.07}, "C16": {"Vzz_1e21_V_per_m2": 4.23, "asymmetry": 0.14}, "O1": {"Vzz_1e21_V_per_m2": 20.3, "asymmetry": 0.34, "isotope": "17O", "quadrupole_coupling_size_MHz": 12.6, "highest_NQR_line_MHz": 3.7}, "O2": {"Vzz_1e21_V_per_m2": -1.2, "asymmetry": 0.39, "isotope": "17O", "quadrupole_coupling_size_MHz": 0.745, "highest_NQR_line_MHz": 0.217}, "O3": {"Vzz_1e21_V_per_m2": -0.78, "asymmetry": 0.69, "isotope": "17O", "quadrupole_coupling_size_MHz": 0.482, "highest_NQR_line_MHz": 0.134}, "O4": {"Vzz_1e21_V_per_m2": -0.79, "asymmetry": 0.51, "isotope": "17O", "quadrupole_coupling_size_MHz": 0.491, "highest_NQR_line_MHz": 0.141}}}, "structure": {"cell": {"a": 6.615, "b": 14.151, "c": 8.648, "beta": 92.2}, "sites": [["N", "2a", 0.1533, 0, 0.047], ["N", "2a", 0.2012, 0.4274, 0.0378], ["N", "2a", 0.23, 0.8503, 0.6809], ["H", "2a", 0.0669, 0.2224, 0.2825], ["H", "2a", 0.0771, 0.6273, 0.6412], ["H", "2a", 0.0896, 0.8855, 0.3835], ["H", "2a", 0.1338, 0.6749, 0.8279], ["H", "2a", 0.1609, 0.3129, 0.6967], ["H", "2a", 0.2796, 0.7022, 0.4179], ["H", "2a", 0.3898, 0.0884, -0.0033], ["H", "2a", 0.4519, 0.7926, 0.4794], ["H", "2a", 0.4094, 0.9648, 0.4509], ["H", "2a", 0.3679, 0.8026, 0.9482], ["H", "2a", 0.4365, 0.4154, 0.2022], ["H", "2a", 0.4665, 0.6778, 0.5602], ["H", "2a", 0.4879, 0.2467, 0.7948], ["H", "2a", 0.4313, 0.5682, 0.7475], ["Re", "2a", 0.0016, 0.0075, 0.8193], ["C", "2a", 0.0682, 0.9432, 0.1522], ["C", "2a", 0.0843, 0.6922, 0.709], ["C", "2a", 0.1244, 0.3999, 0.8974], ["C", "2a", 0.1057, 0.6307, 0.1462], ["C", "2a", 0.146, 0.4985, 0.3739], ["C", "2a", 0.1586, 0.9299, 0.2987], ["C", "2a", 0.2228, 0.063, 0.7182], ["C", "2a", 0.2232, 0.7629, 0.6397], ["C", "2a", 0.2252, 0.3347, 0.8079], ["C", "2a", 0.3281, 0.0437, 0.0852], ["C", "2a", 0.3391, 0.975, 0.3372], ["C", "2a", 0.3626, 0.7328, 0.5176], ["C", "2a", 0.3788, 0.3916, 0.0899], ["C", "2a", 0.4075, 0.2974, 0.8631], ["C", "2a", 0.426, 0.0328, 0.2281], ["C", "2a", 0.4867, 0.3267, 1.0061], ["O", "2a", 0.1071, 0.8697, 0.802], ["O", "2a", 0.1668, 0.7069, 0.1279], ["O", "2a", 0.2345, 0.4899, 0.4916], ["O", "2a", 0.3644, 0.096, 0.6641]], "relaxed_in": "r²SCAN+rVV10", "starting_structure": "a measured one from the Crystallography Open Database"}, "ground_state": {"method": "r²SCAN+rVV10", "program": "dft", "energy_above_hull_meV_per_atom": 240, "magnetic_order": "none"}, "notes_on_the_results": {"notes": ["By Löwdin's projections, Re's d orbitals hold 5.73 electrons, and dxy + dx²−y² − (dxz + dyz)/2 − dz² is −0.02, with z along the axis of Vzz. These counts move charge from anions to cations, so they compare only between sites with like neighbours, and to about 0.03 electron. A positive imbalance makes Vzz more positive, but uneven p orbitals, which aren't counted, often outweigh it.", "Where the asymmetry is near 1, Vzz's sign and axis say little.", "The remaining notes are on the crystal's structure and ground state.", "Its volume ends 6% smaller than in the measured structure from which it began. The calculation leaves out thermal and zero-point expansion.", "In our tests on crystals of molecules, so narrow a gap in r²SCAN+rVV10 was typically 25 to 40% narrower than HSE06's."]}, "run_times": {"this_property": ["r²SCAN+rVV10 single point with electric field gradients (76 atoms, 48 k-points, 800 eV cutoff): 2.6 min on 16 vCPUs (Intel Xeon).", "r²SCAN+rVV10 single point (76 atoms, 48 k-points): 80 s on 16 vCPUs (Intel Xeon).", "Together these used 63 vCPU-minutes."]}}